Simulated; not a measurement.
{"material": "amorphous TiO₂ on Si₃Ge", "family": "amorphous insulators on silicon, germanium and other cubic channels", "design": {"channel": "Si3Ge", "host": "Ti", "guest": null, "share": 0.2, "nitrogen": 0}, "what": "one periodic stack of amorphous TiO₂ and Si₃Ge(001), with two interfaces", "formula": "Ti39Ge24O94Si64", "method": "A stack is periodic, with two abrupt interfaces on Si₃Ge(001), and has no native oxide, interlayer, hydrogen or fixed charge. The insulator has just enough extra anions to take the electrons of the faces' cut bonds. The channel is an unstrained, ordered cell of eight atoms, and not a random alloy. The insulator was melted and quenched between the faces by the learned potential PET-MAD, with every mass set to 25 u, under restraints that keep the channel whole, its back bonds free of anions, the anions apart and the film unpolarised. Then r²SCAN relaxed it for up to about eight steps at one k-point, with the channel's inner planes held, and lined up the two sides by the potentials at their atoms. The insulator's edges are medians over 6 cells of the glass alone, which PET-MAD quenched and r²SCAN relaxed. They are from PBE0 with 1/ε∞ of exact exchange, in one snapshot of PET-MAD's zero-point and 300 K vibrations. The channel's edges are HSE06's at r²SCAN's lattice, with the valence edge raised as spin–orbit coupling raises r²SCAN's. The code is our DFT code, but for the channel's lattice and spin–orbit shift and the glass's ε∞, which are VASP's.", "check_against_measurements": {"summary": "This method failed its check, against internal photoemission from one group on 12 channels and photoemission from seven groups on silicon. Between channels, a change in the insulator's conduction edge over the channel's valence edge was 0.68 eV off (root mean square), where 0.5 was allowed and predicting no change gives 0.70. A change of insulator was 0.69 eV off for electrons, against 0.64, and 0.87 for holes, against 0.92. Without silica, both were about twice as far off as predicting no change. Against internal photoemission, the conduction edges of insulators other than silica lay 0.5 eV too low on silicon, on average, and 0.5 eV too high on germanium. Barriers for holes were 0.7 eV too high on average, and Al₂O₃'s and HfO₂'s on silicon 0.9 to 2.3 eV too high. Nine of the alloy channels weren't compared, SiGe among them. The channel's gap, which the barrier for electrons subtracts, is unchecked, as are the density, the permittivity and the bonds.", "properties": {}}, "caveats": ["The potential feels no long-range field, and it sets where the ions near the interface end up, and so the interface's dipole. Melting eight pairs again in r²SCAN moved their mean barriers by up to 0.7 eV, and the standard errors leave that out.", "A stack has a gap if r²SCAN gives it over 0.3 eV at its one k-point. The others are averaged in, and the mean is unsound if they are the majority.", "By our own rule, a cell is partly crystallised if its cations' strongest Bragg peak is over half a perfect crystal's. Glassy ones have 0.15 to 0.4 of it, and some lie between.", "The hybrid's gaps of these glasses can miss those of real films by about 2 eV either way. Silica's is 9.9 eV against a measured 8.9 (Afanas'ev and Stesmans, 2000)."], "against_photoemission": "This very pair wasn't compared. In the check's TiO₂ on Si, the barrier for holes is 1.13 eV above one group's measured value. This design may miss by another amount.", "this_stack": {"electron_barrier_ev": null, "hole_barrier_ev": null, "r2scan_gap_at_one_k_point_ev": 0.016}, "mean_of_all_stacks": {"electron_barrier_ev": null, "hole_barrier_ev": null, "percent_with_a_gap": 40.0}, "partly_crystallised": false, "strongest_bragg_peak_of_the_cations": 0.306, "mean_atom_of_the_channel_faces": {"bonds_to_insulator_anions": 2.062, "bonds_to_insulator_cations": 0.0, "bonds_along_the_face": 0.0, "share_with_under_four_bonds": 0.0}, "largest_force_left_ev_angstrom": 0.097, "quench_ps": 14.7, "structure_from_learned_potential": {"lattice_angstrom": [[10.99, 0.0, 0.0], [0.0, 10.99, 0.0], [0.0, 0.0, 30.26]], "sites_fractional": [["Si", 0.0311, 0.017, 0.4559], ["Si", 0.2207, 0.2375, 0.4577], ["Si", 0.9613, 0.4962, 0.4605], ["Si", 0.2761, 0.7654, 0.4575], ["Si", 0.4396, 0.0006, 0.4743], ["Si", 0.7644, 0.2816, 0.4597], ["Si", 0.5268, 0.5166, 0.4491], ["Si", 0.7253, 0.7241, 0.4531], ["Ge", 0.1121, 0.3825, 0.4148], ["Si", 0.3758, 0.1314, 0.4149], ["Ge", 0.1293, 0.8697, 0.4112], ["Si", 0.3746, 0.6233, 0.4106], ["Ge", 0.6315, 0.3721, 0.4063], ["Si", 0.8758, 0.1287, 0.417], ["Ge", 0.6261, 0.8647, 0.4059], ["Si", 0.8728, 0.6294, 0.4089], ["Si", 0.9954, 0.2503, 0.3662], ["Ge", 0.2545, 0.0026, 0.3651], ["Si", 0.0008, 0.7508, 0.3644], ["Ge", 0.2465, 0.4982, 0.3656], ["Si", 0.4987, 0.2469, 0.3648], ["Ge", 0.7541, 0.0067, 0.366], ["Si", 0.493, 0.7457, 0.3623], ["Ge", 0.754, 0.5031, 0.3613], ["Si", 0.1236, 0.1264, 0.3178], ["Si", 0.3764, 0.3736, 0.3178], ["Si", 0.1236, 0.6264, 0.3178], ["Si", 0.3764, 0.8736, 0.3178], ["Si", 0.6236, 0.1264, 0.3178], ["Si", 0.8764, 0.3736, 0.3178], ["Si", 0.6236, 0.6264, 0.3178], ["Si", 0.8764, 0.8736, 0.3178], ["Si", 0.9986, 0.0014, 0.2734], ["Si", 0.2514, 0.2486, 0.2734], ["Si", 0.9986, 0.5014, 0.2734], ["Si", 0.2514, 0.7486, 0.2734], ["Si", 0.4986, 0.0014, 0.2734], ["Si", 0.7514, 0.2486, 0.2734], ["Si", 0.4986, 0.5014, 0.2734], ["Si", 0.7514, 0.7486, 0.2734], ["Ge", 0.1236, 0.3736, 0.228], ["Si", 0.3764, 0.1264, 0.228], ["Ge", 0.1236, 0.8736, 0.228], ["Si", 0.3764, 0.6264, 0.228], ["Ge", 0.6236, 0.3736, 0.228], ["Si", 0.8764, 0.1264, 0.228], ["Ge", 0.6236, 0.8736, 0.228], ["Si", 0.8764, 0.6264, 0.228], ["Si", 0.9986, 0.2486, 0.1816], ["Ge", 0.2514, 0.0014, 0.1816], ["Si", 0.9986, 0.7486, 0.1816], ["Ge", 0.2514, 0.5014, 0.1816], ["Si", 0.4986, 0.2486, 0.1816], ["Ge", 0.7514, 0.0014, 0.1816], ["Si", 0.4986, 0.7486, 0.1816], ["Ge", 0.7514, 0.5014, 0.1816], ["Si", 0.1236, 0.1264, 0.1362], ["Si", 0.3764, 0.3736, 0.1362], ["Si", 0.1236, 0.6264, 0.1362], ["Si", 0.3764, 0.8736, 0.1362], ["Si", 0.6236, 0.1264, 0.1362], ["Si", 0.8764, 0.3736, 0.1362], ["Si", 0.6236, 0.6264, 0.1362], ["Si", 0.8764, 0.8736, 0.1362], ["Si", 0.9967, 0.0049, 0.0914], ["Si", 0.2486, 0.2505, 0.0912], ["Si", 0.0006, 0.498, 0.0911], ["Si", 0.2515, 0.7487, 0.0925], ["Si", 0.4981, 0.0035, 0.0925], ["Si", 0.7513, 0.2488, 0.0898], ["Si", 0.4978, 0.5001, 0.0921], ["Si", 0.7579, 0.7438, 0.0952], ["Ge", 0.1157, 0.3681, 0.0436], ["Si", 0.3793, 0.1308, 0.0469], ["Ge", 0.1255, 0.8745, 0.0492], ["Si", 0.3726, 0.6248, 0.0475], ["Ge", 0.6201, 0.372, 0.0456], ["Si", 0.8776, 0.13, 0.0429], ["Ge", 0.6279, 0.8686, 0.0549], ["Si", 0.8836, 0.6299, 0.0479], ["Si", 0.0201, 0.2243, 0.9941], ["Ge", 0.2375, 0.0161, 0.003], ["Si", 0.9906, 0.7696, 0.0031], ["Ge", 0.2588, 0.486, 0.9996], ["Si", 0.4727, 0.2741, 0.0001], ["Ge", 0.7686, 0.9676, 0.0059], ["Si", 0.5202, 0.7353, 0.0101], ["Ge", 0.7287, 0.5304, 0.0053], ["Ti", 0.5812, 0.3713, 0.5362], ["Ti", 0.4956, 0.1782, 0.897], ["O", 0.2701, 0.7954, 0.8146], ["O", 0.3959, 0.7596, 0.7053], ["O", 0.7181, 0.7158, 0.7919], ["O", 0.0137, 0.3964, 0.7365], ["O", 0.7618, 0.9597, 0.6407], ["O", 0.8349, 0.6652, 0.8733], ["O", 0.245, 0.7217, 0.5078], ["O", 0.6158, 0.6392, 0.9895], ["O", 0.0196, 0.2662, 0.6553], ["O", 0.4789, 0.0039, 0.8959], ["O", 0.7313, 0.1408, 0.794], ["O", 0.827, 0.5966, 0.7129], ["O", 0.8505, 0.9241, 0.763], ["O", 0.794, 0.9823, 0.5565], ["O", 0.3405, 0.2038, 0.883], ["O", 0.0231, 0.879, 0.6024], ["Ti", 0.9698, 0.3004, 0.8862], ["O", 0.4882, 0.4377, 0.493], ["Ti", 0.3132, 0.3666, 0.5553], ["O", 0.0868, 0.7016, 0.8623], ["Ti", 0.4033, 0.0037, 0.5763], ["O", 0.7499, 0.3431, 0.7399], ["Ti", 0.9566, 0.2599, 0.5986], ["O", 0.6274, 0.6172, 0.4669], ["O", 0.7629, 0.7934, 0.4985], ["O", 0.5305, 0.228, 0.7231], ["O", 0.8954, 0.1615, 0.8551], ["O", 0.254, 0.6172, 0.745], ["Ti", 0.3126, 0.6064, 0.6847], ["O", 0.5825, 0.9674, 0.4858], ["Ti", 0.9949, 0.1615, 0.7078], ["O", 0.6448, 0.0181, 0.7209], ["O", 0.7965, 0.348, 0.8778], ["Ti", 0.6618, 0.8904, 0.5323], ["Ti", 0.4354, 0.3684, 0.7309], ["O", 0.295, 0.7441, 0.91], ["O", 0.3733, 0.0495, 0.5194], ["Ti", 0.5004, 0.4745, 0.8321], ["O", 0.3162, 0.8557, 0.5863], ["O", 0.0229, 0.9485, 0.8324], ["O", 0.2087, 0.523, 0.9458], ["Ti", 0.6497, 0.9449, 0.8989], ["O", 0.1994, 0.4648, 0.6836], ["O", 0.6674, 0.1166, 0.8867], ["O", 0.122, 0.63, 0.5816], ["Ti", 0.9898, 0.5837, 0.8344], ["O", 0.6393, 0.6572, 0.6429], ["O", 0.3834, 0.6649, 0.6248], ["Ti", 0.6903, 0.73, 0.8518], ["O", 0.9732, 0.4794, 0.8846], ["O", 0.2114, 0.3293, 0.6015], ["O", 0.2692, 0.141, 0.7977], ["O", 0.0195, 0.1283, 0.5697], ["Ti", 0.5393, 0.8856, 0.7164], ["O", 0.001, 0.9458, 0.5022], ["Ti", 0.4479, 0.1243, 0.6701], ["O", 0.8609, 0.5021, 0.8035], ["O", 0.962, 0.4152, 0.578], ["Ti", 0.3283, 0.8432, 0.6512], ["O", 0.6353, 0.5491, 0.8676], ["Ti", 0.7861, 0.5115, 0.8935], ["Ti", 0.1999, 0.3101, 0.6611], ["Ti", 0.3764, 0.7302, 0.7766], ["O", 0.5721, 0.0103, 0.5727], ["O", 0.2865, 0.3616, 0.7637], ["O", 0.4617, 0.8263, 0.9745], ["Ti", 0.2687, 0.6814, 0.5656], ["O", 0.1146, 0.284, 0.8594], ["O", 0.4582, 0.6288, 0.8113], ["Ti", 0.7185, 0.2237, 0.8478], ["O", 0.211, 0.9521, 0.6648], ["O", 0.5717, 0.793, 0.892], ["O", 0.3819, 0.8682, 0.4632], ["O", 0.3534, 0.4201, 0.8473], ["Ti", 0.0693, 0.86, 0.6594], ["O", 0.5937, 0.1549, 0.6445], ["Ti", 0.6881, 0.1871, 0.7369], ["O", 0.5234, 0.2156, 0.9549], ["Ti", 0.7945, 0.688, 0.6624], ["O", 0.6884, 0.2675, 0.5062], ["O", 0.8874, 0.8661, 0.9898], ["O", 0.9752, 0.2697, 0.9459], ["O", 0.1674, 0.1789, 0.7088], ["O", 0.1289, 0.124, 0.469], ["O", 0.9888, 0.009, 0.6866], ["Ti", 0.9084, 0.047, 0.8083], ["O", 0.9735, 0.5731, 0.5068], ["Ti", 0.8333, 0.757, 0.7547], ["O", 0.3425, 0.5325, 0.5576], ["O", 0.2528, 0.3033, 0.5047], ["Ti", 0.1584, 0.6602, 0.9164], ["O", 0.1813, 0.7306, 0.6631], ["O", 0.3583, 0.2755, 0.6767], ["O", 0.4728, 0.9345, 0.6555], ["Ti", 0.6988, 0.0803, 0.6074], ["O", 0.1149, 0.5043, 0.8081], ["O", 0.4991, 0.8497, 0.7716], ["Ti", 0.1648, 0.4692, 0.753], ["O", 0.5754, 0.7655, 0.5606], ["O", 0.4394, 0.506, 0.6969], ["O", 0.9152, 0.8026, 0.6875], ["Ti", 0.972, 0.5738, 0.568], ["Ti", 0.5449, 0.6364, 0.5963], ["O", 0.6152, 0.4999, 0.5717], ["O", 0.3931, 0.0349, 0.7226], ["Ti", 0.9624, 0.9781, 0.5586], ["Ti", 0.1078, 0.8297, 0.8045], ["O", 0.2828, 0.9688, 0.9499], ["O", 0.8692, 0.3828, 0.472], ["O", 0.6992, 0.9711, 0.9543], ["O", 0.7811, 0.498, 0.9519], ["O", 0.7539, 0.8912, 0.8566], ["Ti", 0.809, 0.9624, 0.6981], ["O", 0.8016, 0.2133, 0.6008], ["O", 0.3739, 0.3763, 0.9875], ["O", 0.528, 0.4137, 0.7775], ["O", 0.5648, 0.2976, 0.8562], ["O", 0.0626, 0.7217, 0.9602], ["Ti", 0.2657, 0.276, 0.8364], ["Ti", 0.2434, 0.0628, 0.7468], ["O", 0.1547, 0.9233, 0.7568], ["O", 0.9829, 0.7174, 0.7846], ["O", 0.8199, 0.1436, 0.7012], ["O", 0.8744, 0.6445, 0.612], ["O", 0.7008, 0.8058, 0.7072], ["O", 0.461, 0.2961, 0.5657], ["Ti", 0.862, 0.4566, 0.7472], ["Ti", 0.3925, 0.8717, 0.9233], ["O", 0.3569, 0.1102, 0.6162], ["O", 0.9879, 0.1373, 0.7688], ["O", 0.1245, 0.124, 0.9874]]}, "structure_after_r2scan": {"lattice_angstrom": [[10.99, 0.0, 0.0], [0.0, 10.99, 0.0], [0.0, 0.0, 30.26]], "sites_fractional": [["Si", 0.0324, 0.0197, 0.4539], ["Si", 0.2239, 0.2378, 0.4556], ["Si", 0.9646, 0.4971, 0.4572], ["Si", 0.2794, 0.7657, 0.4552], ["Si", 0.442, 0.0008, 0.4724], ["Si", 0.7686, 0.2815, 0.456], ["Si", 0.5293, 0.5149, 0.4469], ["Si", 0.7227, 0.7267, 0.4497], ["Ge", 0.1147, 0.3829, 0.4131], ["Si", 0.378, 0.1324, 0.4138], ["Ge", 0.1295, 0.8694, 0.4107], ["Si", 0.376, 0.6218, 0.4096], ["Ge", 0.6326, 0.3713, 0.4042], ["Si", 0.8766, 0.1273, 0.4152], ["Ge", 0.6243, 0.8677, 0.4036], ["Si", 0.8744, 0.6323, 0.4076], ["Si", 0.9962, 0.2504, 0.3652], ["Ge", 0.2556, 0.0032, 0.3647], ["Si", 0.0018, 0.7522, 0.3633], ["Ge", 0.2479, 0.4989, 0.3642], ["Si", 0.4989, 0.2468, 0.3636], ["Ge", 0.7547, 0.0057, 0.3645], ["Si", 0.4939, 0.7452, 0.3616], ["Ge", 0.7556, 0.5048, 0.3605], ["Si", 0.1236, 0.1264, 0.3178], ["Si", 0.3764, 0.3736, 0.3178], ["Si", 0.1236, 0.6264, 0.3178], ["Si", 0.3764, 0.8736, 0.3178], ["Si", 0.6236, 0.1264, 0.3178], ["Si", 0.8764, 0.3736, 0.3178], ["Si", 0.6236, 0.6264, 0.3178], ["Si", 0.8764, 0.8736, 0.3178], ["Si", 0.9986, 0.0014, 0.2734], ["Si", 0.2514, 0.2486, 0.2734], ["Si", 0.9986, 0.5014, 0.2734], ["Si", 0.2514, 0.7486, 0.2734], ["Si", 0.4986, 0.0014, 0.2734], ["Si", 0.7514, 0.2486, 0.2734], ["Si", 0.4986, 0.5014, 0.2734], ["Si", 0.7514, 0.7486, 0.2734], ["Ge", 0.1236, 0.3736, 0.228], ["Si", 0.3764, 0.1264, 0.228], ["Ge", 0.1236, 0.8736, 0.228], ["Si", 0.3764, 0.6264, 0.228], ["Ge", 0.6236, 0.3736, 0.228], ["Si", 0.8764, 0.1264, 0.228], ["Ge", 0.6236, 0.8736, 0.228], ["Si", 0.8764, 0.6264, 0.228], ["Si", 0.9986, 0.2486, 0.1816], ["Ge", 0.2514, 0.0014, 0.1816], ["Si", 0.9986, 0.7486, 0.1816], ["Ge", 0.2514, 0.5014, 0.1816], ["Si", 0.4986, 0.2486, 0.1816], ["Ge", 0.7514, 0.0014, 0.1816], ["Si", 0.4986, 0.7486, 0.1816], ["Ge", 0.7514, 0.5014, 0.1816], ["Si", 0.1236, 0.1264, 0.1362], ["Si", 0.3764, 0.3736, 0.1362], ["Si", 0.1236, 0.6264, 0.1362], ["Si", 0.3764, 0.8736, 0.1362], ["Si", 0.6236, 0.1264, 0.1362], ["Si", 0.8764, 0.3736, 0.1362], ["Si", 0.6236, 0.6264, 0.1362], ["Si", 0.8764, 0.8736, 0.1362], ["Si", 0.9972, 0.0027, 0.0912], ["Si", 0.2476, 0.252, 0.0908], ["Si", 0.9999, 0.4991, 0.0905], ["Si", 0.2516, 0.7476, 0.092], ["Si", 0.4985, 0.0032, 0.0921], ["Si", 0.7504, 0.2487, 0.0895], ["Si", 0.4988, 0.4982, 0.0914], ["Si", 0.7558, 0.7461, 0.0944], ["Ge", 0.1154, 0.3704, 0.0419], ["Si", 0.3786, 0.1316, 0.0464], ["Ge", 0.1242, 0.8717, 0.0478], ["Si", 0.3729, 0.6226, 0.0466], ["Ge", 0.6204, 0.3706, 0.0433], ["Si", 0.8747, 0.1264, 0.0427], ["Ge", 0.6251, 0.8688, 0.0523], ["Si", 0.8815, 0.6303, 0.0468], ["Si", 0.0164, 0.2226, 0.9951], ["Ge", 0.2324, 0.0205, 0.0044], ["Si", 0.9873, 0.7691, 0.0013], ["Ge", 0.2631, 0.4836, 0.9977], ["Si", 0.4716, 0.272, 0.9982], ["Ge", 0.7681, 0.9655, 0.0036], ["Si", 0.5196, 0.7311, 0.0082], ["Ge", 0.7287, 0.5304, 0.004], ["Ti", 0.5909, 0.3675, 0.534], ["Ti", 0.4976, 0.1668, 0.8961], ["O", 0.2703, 0.7893, 0.8108], ["O", 0.4002, 0.7531, 0.7048], ["O", 0.7207, 0.706, 0.7867], ["O", 0.0103, 0.379, 0.7299], ["O", 0.7635, 0.9573, 0.6384], ["O", 0.838, 0.652, 0.8682], ["O", 0.2493, 0.7205, 0.5053], ["O", 0.6154, 0.6372, 0.9864], ["O", 0.0247, 0.2573, 0.6495], ["O", 0.4791, 0.99, 0.8943], ["O", 0.7354, 0.1501, 0.7892], ["O", 0.8348, 0.5939, 0.7084], ["O", 0.8526, 0.9195, 0.7603], ["O", 0.793, 0.9791, 0.5544], ["O", 0.3413, 0.1887, 0.8825], ["O", 0.0269, 0.8799, 0.599], ["Ti", 0.9646, 0.287, 0.8867], ["O", 0.4965, 0.4325, 0.4905], ["Ti", 0.3249, 0.3716, 0.5516], ["O", 0.0881, 0.6825, 0.8589], ["Ti", 0.401, 0.002, 0.5747], ["O", 0.7437, 0.3449, 0.7277], ["Ti", 0.9505, 0.2569, 0.5951], ["O", 0.6279, 0.6173, 0.4635], ["O", 0.7626, 0.7931, 0.4954], ["O", 0.5282, 0.2217, 0.72], ["O", 0.8928, 0.1526, 0.8528], ["O", 0.2507, 0.6109, 0.7426], ["Ti", 0.311, 0.603, 0.6825], ["O", 0.5836, 0.9686, 0.4855], ["Ti", 0.9975, 0.1644, 0.7057], ["O", 0.6465, 0.0148, 0.7186], ["O", 0.7909, 0.3357, 0.8787], ["Ti", 0.6611, 0.887, 0.5306], ["Ti", 0.4379, 0.3655, 0.7269], ["O", 0.2881, 0.7488, 0.906], ["O", 0.3733, 0.0483, 0.5173], ["Ti", 0.4995, 0.4656, 0.829], ["O", 0.321, 0.8532, 0.5835], ["O", 0.0281, 0.9407, 0.8288], ["O", 0.2119, 0.5247, 0.9438], ["Ti", 0.6494, 0.9298, 0.8966], ["O", 0.1968, 0.4604, 0.6785], ["O", 0.6621, 0.1007, 0.8799], ["O", 0.1338, 0.6181, 0.5788], ["Ti", 0.9898, 0.5666, 0.831], ["O", 0.6455, 0.6607, 0.6369], ["O", 0.3863, 0.6645, 0.622], ["Ti", 0.6973, 0.7224, 0.8472], ["O", 0.9679, 0.4638, 0.8804], ["O", 0.2231, 0.3366, 0.5969], ["O", 0.2615, 0.1379, 0.7966], ["O", 0.0146, 0.1302, 0.5645], ["Ti", 0.5468, 0.8784, 0.7144], ["O", 0.9998, 0.9464, 0.4994], ["Ti", 0.446, 0.1186, 0.6691], ["O", 0.8613, 0.4867, 0.7977], ["O", 0.9652, 0.4106, 0.5737], ["Ti", 0.3318, 0.831, 0.6502], ["O", 0.6371, 0.5362, 0.863], ["Ti", 0.7837, 0.5021, 0.8916], ["Ti", 0.2031, 0.3068, 0.6559], ["Ti", 0.379, 0.7249, 0.7734], ["O", 0.5703, 0.0023, 0.572], ["O", 0.288, 0.3563, 0.7568], ["O", 0.4607, 0.8184, 0.9711], ["Ti", 0.2787, 0.6806, 0.5636], ["O", 0.1119, 0.2724, 0.8614], ["O", 0.4573, 0.6183, 0.8073], ["Ti", 0.7158, 0.2169, 0.8452], ["O", 0.2155, 0.9491, 0.6607], ["O", 0.5828, 0.7766, 0.8885], ["O", 0.3836, 0.8702, 0.4593], ["O", 0.3507, 0.4074, 0.8429], ["Ti", 0.0752, 0.862, 0.657], ["O", 0.593, 0.1503, 0.6432], ["Ti", 0.6879, 0.1864, 0.7324], ["O", 0.5246, 0.2081, 0.9535], ["Ti", 0.8001, 0.6863, 0.6581], ["O", 0.696, 0.2639, 0.5029], ["O", 0.8875, 0.867, 0.9859], ["O", 0.9668, 0.2659, 0.9467], ["O", 0.1686, 0.1736, 0.7055], ["O", 0.1298, 0.1265, 0.4673], ["O", 0.9905, 0.009, 0.6839], ["Ti", 0.9126, 0.0384, 0.8059], ["O", 0.9845, 0.5703, 0.5038], ["Ti", 0.838, 0.7504, 0.7509], ["O", 0.3647, 0.5369, 0.5545], ["O", 0.2599, 0.3089, 0.5011], ["Ti", 0.156, 0.659, 0.9148], ["O", 0.1805, 0.7272, 0.6613], ["O", 0.36, 0.2734, 0.6732], ["O", 0.4738, 0.9322, 0.6565], ["Ti", 0.6962, 0.0766, 0.6059], ["O", 0.11, 0.4847, 0.803], ["O", 0.5016, 0.8442, 0.7699], ["Ti", 0.1649, 0.4594, 0.7474], ["O", 0.5703, 0.758, 0.5553], ["O", 0.4421, 0.5005, 0.6928], ["O", 0.9153, 0.8023, 0.6845], ["Ti", 0.9816, 0.5697, 0.5654], ["Ti", 0.5463, 0.6304, 0.5919], ["O", 0.6282, 0.4978, 0.5674], ["O", 0.3853, 0.0361, 0.7222], ["Ti", 0.9615, 0.9772, 0.5563], ["Ti", 0.1092, 0.8203, 0.7997], ["O", 0.2767, 0.972, 0.9508], ["O", 0.8708, 0.3853, 0.4678], ["O", 0.6978, 0.9672, 0.9513], ["O", 0.7818, 0.4976, 0.95], ["O", 0.7556, 0.8831, 0.8522], ["Ti", 0.8146, 0.9602, 0.6956], ["O", 0.7948, 0.2132, 0.5974], ["O", 0.3753, 0.3736, 0.9821], ["O", 0.5311, 0.4041, 0.7757], ["O", 0.5616, 0.2872, 0.8555], ["O", 0.057, 0.7198, 0.9577], ["Ti", 0.2627, 0.2638, 0.8379], ["Ti", 0.2374, 0.0593, 0.7453], ["O", 0.152, 0.9124, 0.7516], ["O", 0.9855, 0.707, 0.7808], ["O", 0.8231, 0.1403, 0.6983], ["O", 0.8832, 0.6436, 0.6081], ["O", 0.7033, 0.8009, 0.7042], ["O", 0.4679, 0.2933, 0.5626], ["Ti", 0.8617, 0.4484, 0.7407], ["Ti", 0.381, 0.8747, 0.9241], ["O", 0.3544, 0.1077, 0.6149], ["O", 0.9943, 0.1277, 0.7665], ["O", 0.1223, 0.1258, 0.9848]]}, "definitions": "The barrier for holes is the channel's valence edge less the insulator's, and that for electrons is the insulator's conduction edge less the channel's. By our own rule, the glass's valence edge passes over one filled level for every 20 anions, which in oxides usually puts it 0.2 to 0.7 eV under the highest, and with nitrogen can put it further. Its conduction edge passes over up to as many empty levels that are spread over fewer than ten atoms.", "notes_on_the_results": {"why_null": "Most of this design's stacks have no gap, so charge can cross their interfaces and pin the line-up. The mean barriers are left null, as are those of each stack with no gap."}, "run_times": ["r²SCAN and HSE06 on the channel's crystal in our DFT code (8 atoms): 120 s on 16 vCPUs (Intel Xeon).", "melt, quench and vibrations of the glass with PET-MAD, 6 runs (105 atoms): 1,273 to 3,228 s each on 4 vCPUs (AMD EPYC, Intel Xeon).", "r²SCAN relaxation of the glass in our DFT code, 6 runs (105 atoms): 143 to 1,404 s each on 16 vCPUs (AMD EPYC, Intel Xeon).", "levels of the glass in our DFT code, once with HSE06 and twice with dielectric-dependent PBE0, 6 runs (105 atoms): 282 to 732 s each on 16 vCPUs (AMD EPYC).", "melt and quench of the insulator on the channel with PET-MAD, 10 runs (221 atoms): 599 to 1,635 s each on 16 vCPUs (AMD EPYC, Intel Xeon).", "r²SCAN relaxation of the stack in our DFT code, 10 runs (221 atoms): 167 to 1,242 s each on 16 vCPUs (AMD EPYC, Intel Xeon)."]}